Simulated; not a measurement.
{"reaction": "Al(NEt2)3 + H2S → Al(NEt2)2(SH) + HNEt2", "what": "Exchange of NEt2 in tris(diethylamido)aluminium with H2S, in the gas", "ligands": {"NEt2": "diethylamido", "SH": "sulfanyl"}, "about": "Each species is calculated as one uncharged molecule in vacuum, in its lowest form found, whatever its form in a real solid, liquid or vapour. Molecules are chosen to fill series, and some have never been made.", "series": ["Exchange of NEt2 in M(NEt2)3 with H2S, in the gas", "Exchange of X in AlX3 with H2S, in the gas", "Exchange of NEt2 in Al(NEt2)3 with a co-reactant, in the gas"], "method": {"program": "The DFT code, in Gaussian basis sets, with all electrons and scalar relativity (X2C).", "structures": "Shapes, conformers and spins were searched with the learned potential OrbMol-v2. The lowest few of each spin were then relaxed in PBE0-D3(BJ), which also gave the harmonic vibrations. That used x2c-TZVPPall on C and H, and the energies' basis on other atoms.", "energies": "Single points on those structures, each with a search for lower electronic states, in x2c-TZVPPall (quadruple zeta from K on) with added diffuse functions, and with no counterpoise correction. Open shells are unrestricted, and so is a singlet where that lowers it. Each species has the spin that is lowest in ωB97M-V, which is the main method. ωB97M(2) is a double hybrid.", "CCSD(T)": "On restricted Hartree–Fock orbitals, in x2c-TZVPPall, plus MP2's change on going to x2c-QZVPPall with added diffuse functions. Hf to Hg instead have cc-pwCVTZ-PP and cc-pwCVQZ-PP, with core potentials. The valence is correlated, with any shells just under it, and the rest is frozen. It isn't extrapolated to a complete basis.", "thermal_terms": "An ideal gas at 1 bar, of rigid rotors with PBE0-D3(BJ)'s unscaled harmonic vibrations. The entropy of modes under about 100 cm⁻¹ is damped by Grimme's formula. Only one conformer counts, so entropies and free energies of floppy molecules are rough. All the methods share these terms, and the spin–orbit shift.", "charges_and_bond_orders": "Intrinsic charges and spin populations come from the DFT code's own form of intrinsic atomic orbitals, and bond orders are Wiberg–Mayer indices in similar orbitals.", "spin_orbit_coupling": "Only degenerate radicals' first-order lowering is counted, from their PBE0 orbitals, or for a free atom from the DFT code's built-in PBE atom."}, "check_against_measurements": "This reaction counts as unchecked, as the check had too few cases like it. On 30 measured exchange enthalpies (nearly all the mean, per ligand, of replacing all of a centre's halides, methyls or hydrides with HF or water), ωB97M-V is off by a mean of 5 kJ/mol (11%), and passes the marks that were set beforehand.", "check_of_the_search": "Of 139 random reactions that were searched again, with 2.5 times the effort and other random starts, 0 of 263 species and 2 of 32 saddles came out over 4 kJ/mol lower. The largest fall in a barrier was 41 kJ/mol (13%). The reaction enthalpies moved by a mean of 0.1 kJ/mol (0.04%). That leaves out 1 whose repeat hadn't ended.", "products_less_reactants": {"enthalpy_at_298_K_kJ_per_mol": {"ωB97M-V": -27.3, "PBE0-D3(BJ)": -36.0, "r²SCAN-D4": -32.4, "ωB97M(2)": -32.3, "CCSD(T)": -31.7}, "agreement": "The 5 values agree on its sign. They span 9 kJ/mol, or 32% of ωB97M-V's.", "its_parts_kJ_per_mol": {"ωB97M-V electronic energy": -38.0, "spin–orbit shift": 0.0, "PBE0-D3(BJ) zero-point energy": 13.3, "heating to 298 K": -2.6}, "PBE0-D3(BJ)_entropy_at_298_K_J_per_mol_K": 42, "ωB97M-V_Gibbs_energy_at_1_bar_kJ_per_mol": {"298 K": -40, "500 K": -49, "700 K": -59}, "D3(BJ)_dispersion's_part_of_PBE0's_value_kJ_per_mol": 18.1}, "barrier": {"path": "One step, in the reactant's spin, in which one molecule of the co-reactant binds to the centre, and passes a hydrogen to the leaving ligand's donor atom. No other mechanism was searched, and one may be faster. Any complex of the two reactants isn't calculated here. Where a Lewis acid meets a base such as NH3 or H2O, the barrier from their complex can be higher by 100 kJ/mol or more.", "search": "It's the lowest found in 48 tries with the learned potential OrbMol-v2, refined in PBE0-D3(BJ). It was followed downhill to both sides in PBE0-D3(BJ) too. ", "check_against_measurements": "This kind of step is unchecked, as the check had no such case. A check on 9 measured activation energies (of β-hydride elimination from alkyls of B, Al and Ga, and of the decay of SiH4, Si2H6 and GeH4) missed its marks, as only 5 gave a saddle in PBE0. With ωB97M-V added for such saddles, 9 of the same cases give one, and ωB97M-V is off by a mean of 10 kJ/mol (6.3%), and most on Si2H6, whose saddle lies under its products. Its changes between like molecules are 83% off, and too few are clear for a verdict.", "notes": ["The saddle lies below the separate reactants, which first bind to each other."], "from_the_separate_reactants_to_the_saddle_without_tunnelling": {"enthalpy_at_298_K_kJ_per_mol": {"ωB97M-V": -12.8, "PBE0-D3(BJ)": -23.9, "r²SCAN-D4": -22.5, "ωB97M(2)": -10.2}, "agreement": "The 4 values agree on its sign. They span 14 kJ/mol, or 107% of ωB97M-V's.", "its_parts_kJ_per_mol": {"ωB97M-V electronic energy": -13.2, "spin–orbit shift": 0.0, "PBE0-D3(BJ) zero-point energy": 4.0, "heating to 298 K": -3.6}, "PBE0-D3(BJ)_entropy_at_298_K_J_per_mol_K": -162, "ωB97M-V_Gibbs_energy_at_1_bar_kJ_per_mol": {"298 K": 36, "500 K": 69, "700 K": 103}, "D3(BJ)_dispersion's_part_of_PBE0's_value_kJ_per_mol": -22.8}, "saddle_in_PBE0-D3(BJ)": {"imaginary_wavenumber_cm⁻¹": 120, "breaking": [{"bond": "S–H", "length_Å": 1.404, "order": 0.8}, {"bond": "Al–N", "length_Å": 1.841, "order": 0.68}], "forming": [{"bond": "N–H", "length_Å": 1.871, "order": 0.12}, {"bond": "Al–S", "length_Å": 2.676, "order": 0.31}], "moving_hydrogen's_intrinsic_charge_e": 0.16, "centre's_intrinsic_charge_e": 1.08, "atoms_Å": "Al 0.000 0.000 0.000; C -2.665 1.410 -2.122; C -2.659 0.586 -0.843; N -1.591 0.923 0.084; C -1.658 2.265 0.637; C -2.912 2.553 1.447; H -2.826 2.472 -1.925; H -3.462 1.076 -2.791; H -1.714 1.307 -2.650; H -3.636 0.673 -0.353; H -2.544 -0.467 -1.109; H -0.782 2.404 1.279; H -1.560 3.032 -0.144; H -2.851 3.545 1.898; H -3.039 1.821 2.250; H -3.810 2.529 0.829; C 2.903 -0.786 0.936; C 2.841 0.531 0.189; N 1.494 0.998 -0.045; C 1.461 2.273 -0.733; C 1.890 3.467 0.109; H 3.939 -1.115 1.037; H 2.482 -0.691 1.938; H 2.351 -1.570 0.415; H 3.376 0.423 -0.771; H 3.412 1.276 0.759; H 2.099 2.229 -1.632; H 0.446 2.452 -1.100; H 2.922 3.375 0.450; H 1.253 3.566 0.990; H 1.817 4.391 -0.470; C 1.135 -1.134 -2.736; C 0.637 -2.192 -1.770; N -0.165 -1.648 -0.698; C -1.064 -2.616 -0.112; C -0.380 -3.733 0.665; H 1.774 -0.405 -2.234; H 0.294 -0.596 -3.181; H 1.714 -1.589 -3.541; H 0.026 -2.916 -2.329; H 1.503 -2.765 -1.399; H -1.766 -2.100 0.554; H -1.690 -3.066 -0.900; H -1.115 -4.416 1.096; H 0.276 -4.318 0.017; H 0.228 -3.323 1.474; S -0.497 -0.532 2.575; H -1.457 0.055 1.736; H -0.020 0.670 2.936"}}, "rates": {"method": "Transition-state theory for this one path, with no tunnelling or recrossing, for a free precursor molecule in 100 Pa of the co-reactant. It's capped where the step or its reverse would outrun the collisions of hard spheres 5 Å across. Where the two bind by over about 90 kJ/mol, most of the precursor can be held as their complex, and reacts more slowly than this. It's the forward rate alone, in the high-pressure limit, so a small molecule at a reactor's pressure can be far slower, and a surface far faster. The rates aren't checked against measurements, and an error of 10 kJ/mol changes one 8-fold at 300 °C. The methods share their entropies, whose error can be tenfold too, and isn't in the spread.", "200 °C": {"log10_of_the_rate_per_s": {"ωB97M-V": 2.8, "PBE0-D3(BJ)": 4.1, "r²SCAN-D4": 3.9, "ωB97M(2)": 2.5}, "spread_across_methods_in_powers_of_ten": 1.5, "in_ωB97M-V": {"set_by": "the saddle", "ΔH_kJ_per_mol": -12, "log10_of_the_prefactor_of_exp(−ΔH/RT)_per_s": 1.5}}, "300 °C": {"log10_of_the_rate_per_s": {"ωB97M-V": 2.6, "PBE0-D3(BJ)": 3.7, "r²SCAN-D4": 3.5, "ωB97M(2)": 2.4}, "spread_across_methods_in_powers_of_ten": 1.2, "in_ωB97M-V": {"set_by": "the saddle", "ΔH_kJ_per_mol": -11, "log10_of_the_prefactor_of_exp(−ΔH/RT)_per_s": 1.6}}, "400 °C": {"log10_of_the_rate_per_s": {"ωB97M-V": 2.5, "PBE0-D3(BJ)": 3.4, "r²SCAN-D4": 3.3, "ωB97M(2)": 2.3}, "spread_across_methods_in_powers_of_ten": 1.1, "in_ωB97M-V": {"set_by": "the saddle", "ΔH_kJ_per_mol": -10, "log10_of_the_prefactor_of_exp(−ΔH/RT)_per_s": 1.7}}}, "species": [{"species": "Al(NEt2)3", "name": "tris(diethylamido)aluminium", "formula": "C12H30AlN3", "spin": "singlet", "starts_relaxed": {"by the learned potential": 48, "by DFT, until clearly higher": 2}, "in_PBE0-D3(BJ)": {"bonds_to_the_centre": [{"ligand": "NEt2", "count": 3, "distances_Å": {"Al–N": 1.786}, "bond_order": 0.85, "relaxed_force_constant_N_per_m": 357, "ligand's_intrinsic_charge_e": -0.37}], "angles_degrees": {"N–Al–N": [115, 119, 126]}, "centre's_charge_e": {"intrinsic": 1.12, "Bader": 2.43}, "dipole_moment_D": 0.24, "highest_filled_level_eV": -5.81, "orbital_gap_eV": 5.57, "zero_point_energy_kJ_per_mol": 1097.0, "entropy_at_298_K_J_per_mol_K": 647, "strongest_harmonic_infrared_bands_[cm⁻¹,km/mol]": [[1204, 264], [1244, 205], [2955, 242], [2965, 246], [3116, 192]], "atoms_Å": "Al 0.000 0.000 0.000; C -2.663 -0.309 -1.726; C -2.823 0.516 -0.466; N -1.564 0.846 0.161; C -1.652 1.972 1.069; C -2.452 1.701 2.336; H -2.055 0.224 -2.462; H -3.637 -0.514 -2.175; H -2.181 -1.266 -1.523; H -3.343 1.452 -0.719; H -3.498 -0.017 0.223; H -0.639 2.272 1.354; H -2.094 2.835 0.547; H -2.464 2.583 2.979; H -2.014 0.872 2.897; H -3.488 1.442 2.109; C 0.936 2.763 -1.319; C 1.746 2.310 -0.121; N 1.510 0.928 0.235; C 2.610 0.325 0.959; C 2.815 0.877 2.363; H 1.154 3.805 -1.560; H 1.175 2.153 -2.195; H -0.136 2.679 -1.131; H 1.548 2.994 0.720; H 2.814 2.431 -0.353; H 2.434 -0.753 1.027; H 3.543 0.451 0.388; H 1.916 0.732 2.968; H 3.037 1.946 2.345; H 3.647 0.373 2.860; C 0.936 -2.660 -2.532; C 1.331 -2.175 -1.144; N 0.218 -1.744 -0.320; C -0.646 -2.828 0.086; C -1.510 -2.486 1.283; H 0.417 -1.870 -3.081; H 0.273 -3.525 -2.483; H 1.819 -2.951 -3.105; H 1.881 -2.978 -0.629; H 2.030 -1.340 -1.249; H -1.298 -3.166 -0.734; H -0.020 -3.696 0.339; H -2.127 -3.340 1.567; H -0.890 -2.214 2.142; H -2.177 -1.648 1.073"}}, {"species": "H2S", "name": "hydrogen sulfide", "formula": "H2S", "smiles": "S", "spin": "singlet"}, {"species": "Al(NEt2)2(SH)", "name": "bis(diethylamido)(sulfanyl)aluminium", "formula": "C8H21AlN2S", "spin": "singlet", "starts_relaxed": {"by the learned potential": 48, "by DFT, until clearly higher": 2}, "in_PBE0-D3(BJ)": {"bonds_to_the_centre": [{"ligand": "NEt2", "count": 2, "distances_Å": {"Al–N": 1.772}, "bond_order": 0.89, "relaxed_force_constant_N_per_m": 383, "ligand's_intrinsic_charge_e": -0.36}, {"ligand": "SH", "count": 1, "distances_Å": {"Al–S": 2.197}, "bond_order": 0.99, "relaxed_force_constant_N_per_m": 208, "ligand's_intrinsic_charge_e": -0.3}], "angles_degrees": {"N–Al–N": [124], "N–Al–S": [117, 120]}, "centre's_charge_e": {"intrinsic": 1.03, "Bader": 2.38}, "dipole_moment_D": 1.98, "highest_filled_level_eV": -6.1, "orbital_gap_eV": 5.68, "zero_point_energy_kJ_per_mol": 757.7, "entropy_at_298_K_J_per_mol_K": 562, "strongest_harmonic_infrared_bands_[cm⁻¹,km/mol]": [[1060, 183], [1220, 121], [3000, 105], [3046, 101], [3122, 187]], "atoms_Å": "Al 0.000 0.000 0.000; C 0.136 3.894 -0.167; C -0.274 2.659 -0.955; N 0.577 1.504 -0.740; C 1.962 1.664 -1.146; C 2.154 1.856 -2.642; H 0.180 3.671 0.902; H 1.113 4.270 -0.473; H -0.586 4.698 -0.322; H -1.293 2.391 -0.667; H -0.324 2.916 -2.022; H 2.427 2.503 -0.612; H 2.514 0.774 -0.834; H 1.725 1.019 -3.196; H 1.683 2.774 -3.000; H 3.217 1.919 -2.884; C -3.767 0.896 -0.286; C -2.689 0.017 -0.905; N -1.708 -0.482 0.040; C -2.200 -1.487 0.964; C -2.467 -2.844 0.328; H -4.450 1.264 -1.055; H -3.323 1.756 0.220; H -4.362 0.350 0.447; H -3.168 -0.816 -1.436; H -2.166 0.588 -1.679; H -3.112 -1.135 1.461; H -1.465 -1.611 1.765; H -1.558 -3.241 -0.130; H -3.231 -2.784 -0.449; H -2.816 -3.558 1.077; S 1.522 -1.294 0.915; H 0.725 -2.375 0.908"}}, {"species": "HNEt2", "name": "diethylamine", "formula": "C4H11N", "smiles": "CCNCC", "spin": "singlet"}], "run_times": ["search over shapes, conformers and spins, with the learned potential OrbMol-v2, 4 runs (3 to 46 atoms): 17 to 903 s each on 4 vCPUs (AMD EPYC).", "PBE0-D3(BJ) relaxations and vibrations, in the DFT code, 2 runs (33 to 46 atoms): 444 to 680 s each on 16 vCPUs (AMD EPYC).", "single points in four functionals, with PBE0's charges and bond orders, in the DFT code, 3 runs (33 to 49 atoms): 140 to 362 s each on 16 vCPUs (AMD EPYC).", "PBE0-D3(BJ) relaxations and vibrations, in the DFT code, 2 runs (3 to 16 atoms): 8 to 40 s each on 4 vCPUs (AMD EPYC).", "single points in four functionals, with PBE0's charges and bond orders, in the DFT code, 2 runs (3 to 16 atoms): 10 to 66 s each on 4 vCPUs (AMD EPYC).", "CCSD(T) in a triple-zeta basis, and MP2 in a quadruple-zeta one, in the DFT code, 2 runs (33 to 46 atoms): 64 to 176 s each on one H200.", "CCSD(T) in a triple-zeta basis, and MP2 in a quadruple-zeta one, in the DFT code (3 atoms): 7 s on 4 vCPUs (AMD EPYC).", "CCSD(T) in a triple-zeta basis, and MP2 in a quadruple-zeta one, in the DFT code (16 atoms): 30 s on 16 vCPUs (AMD EPYC).", "search for the saddle point, with the learned potential OrbMol-v2 (49 atoms): 3,416 s on 4 vCPUs (Intel Xeon).", "PBE0-D3(BJ) saddle search and vibrations, in the DFT code (49 atoms): 943 s on 16 vCPUs (AMD EPYC)."]}